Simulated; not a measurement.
{"formula": "Sc4SnBiTe2", "space_group": "P2/m", "property": "plasma frequency and Fermi velocity", "method": {"name": "r²SCAN+rVV10", "program": "The DFT code and BoltzTraP2 26.3.1", "known_error": "In our tests on 28 metals, its plasma frequencies missed the measured ones by 13% in the median and were mostly too high, most of all in the magnets Fe and FeSn, at 1.7 and 2.6 times the measured."}, "notes": ["BoltzTraP2 interpolated the bands from 732 irreducible k-points. The sums over the Fermi surface are at 300 K, without spin–orbit coupling. The plasma frequency is Drude's, unscreened. All electrons are taken to have one mean free path λ, which isn't calculated. Correlations that make electrons heavier are left out."], "values": {"plasma_frequency_eV": 3.38, "rms_fermi_velocity_1e5_m_per_s": 6.04, "resistivity_times_mean_free_path_1e-16_ohm_m2": 26.2, "lowest_plasma_frequency_eV": 3.35, "highest_plasma_frequency_eV": 3.43, "resistivity_times_mean_free_path_along_best_axis_1e-16_ohm_m2": 25.6, "resistivity_times_mean_free_path_along_worst_axis_1e-16_ohm_m2": 26.7}, "structure": {"cell": {"a": 7.23, "b": 4.163, "c": 7.242, "beta": 109.29}, "sites": [["Sc", "2m", 0.2456, 0, 0.7583], ["Sc", "2n", 0.2403, 0.5, 0.2389], ["Sn", "1a", 0, 0, 0], ["Bi", "1e", 0.5, 0.5, 0], ["Te", "1f", 0, 0.5, 0.5], ["Te", "1g", 0.5, 0, 0.5]], "relaxed_in": "r²SCAN+rVV10", "starting_structure": "a calculated one from the Alexandria database"}, "ground_state": {"method": "r²SCAN+rVV10", "program": "dft", "energy_above_hull_meV_per_atom": 26, "magnetic_order": "none"}, "notes_on_the_results": {"notes": ["The plasma frequency is 3.43 eV along b, 3.36 at 6° from the normal to the ab plane and 3.35 at 6° from a, with a root mean square of 3.38. On their own k-mesh, these sums have 0.31 states per eV and atom at the Fermi level.", "The resistivity times λ is 25.6 × 10⁻¹⁶ Ω m² along b, 26.2 at 7° from [101] and 26.7 at 7° from [10−1], with a harmonic mean of 26.2."]}, "run_times": {"this_property": ["r²SCAN+rVV10 single point with band energies, 5 runs (8 atoms, 240 k-points): from 9 s (bands at 104 k-points) to 19 s (bands at 732 k-points) on 16 vCPUs (AMD EPYC), summing to 67 s.", "BoltzTraP2, band interpolation and Boltzmann transport, 3 runs (8 atoms, 6 bands): from 3 s (275 irreducible k-points) to 4 s (732 irreducible k-points) on 4 vCPUs (AMD EPYC), summing to 11 s.", "Together these used 19 vCPU-minutes."]}}